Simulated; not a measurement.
{"formula": "SrCaCrNbO6", "space_group": "Pc", "property": "dielectric response", "method": {"name": "r²SCAN+U (U = 1 eV on Cr) finite displacements for the vibrations and the Born charges, by forces and Berry phases, and HSE06 perturbation theory for the electronic permittivity, at 0 K, in its magnetic order", "program": "dft", "known_error": "In our tests of this method on magnetic insulators in which HSE06 gave a value, most of them with a U, the electronic permittivity was typically 5% from the measured one (12 crystals, whose mean errors reached 10%), and the static one typically 7% (15, many measured at room temperature, whose mean errors reached 21%)."}, "notes": ["Perturbation theory here doesn't take r²SCAN with spin, so the electronic permittivity is HSE06's, on the same structure.", "The indices and the reflectance, at normal incidence, hold well below the gap and above the vibrations, and the polarisability is by Clausius and Mossotti's relation. A single permittivity is a mean over directions, and the single index and the reflectance follow from the mean electronic permittivity. The principal indices are listed lowest first, and the birefringence is their spread.", "Tensors have x along a and y in the plane of a and b, and a Born tensor is that of the atom at its site's listed position, with a row for each direction of the field. An element's sites are numbered in the structure's order.", "The listed frequencies are harmonic, at Γ and transverse, with each degenerate set given once. Stability away from Γ wasn't calculated.", "The static permittivity is for a cell that keeps its shape, so it leaves out any part from a piezoelectric strain.", "The remaining notes are on the crystal's structure and ground state.", "In our tests on oxides, the gap in r²SCAN with a U missed measured ones by 0.5 eV on average, and was about as often too wide as too narrow.", "r²SCAN+U can choose the wrong magnetic order, or give one to a crystal that really has none."], "values": {"static_permittivity": 23.1, "electronic_permittivity": 4.67, "ionic_permittivity": 18.4, "refractive_index": 2.16, "principal_refractive_indices": [2.158, 2.163, 2.165], "birefringence": 0.008, "reflectance_below_the_gap": 0.135, "electronic_polarisability_Å3_per_formula_unit": 15.6, "static_permittivity_tensor": [[22.2, 0, 0.4], [0, 23.1, 0], [0.4, 0, 24.0]], "electronic_permittivity_tensor": [[4.68, 0, 0.01], [0, 4.68, 0], [0.01, 0, 4.66]], "born_charges_e": [{"site": "Sr", "mean": 2.51, "tensor": [[2.56, 0.11, 0.03], [0.12, 2.48, 0.01], [-0.04, 0.04, 2.48]]}, {"site": "Ca", "mean": 2.49, "tensor": [[2.52, 0.12, 0.08], [0.15, 2.48, 0.01], [-0.05, 0.08, 2.48]]}, {"site": "Cr", "mean": 3.92, "tensor": [[3.91, 0.17, -0.24], [-0.12, 3.92, 0.03], [0.19, 0.05, 3.94]]}, {"site": "Nb", "mean": 7.32, "tensor": [[7.34, 0.38, 0.57], [-0.27, 7.29, -0.06], [-0.41, -0.13, 7.33]]}, {"site": "O1", "mean": -2.69, "tensor": [[-3.35, 1.32, -0.18], [1.57, -3.03, 0.17], [-0.11, 0.06, -1.7]]}, {"site": "O2", "mean": -2.71, "tensor": [[-3.33, 1.44, -0.17], [1.5, -3.05, 0.11], [-0.07, -0.01, -1.74]]}, {"site": "O3", "mean": -2.7, "tensor": [[-2.96, 1.51, -0.23], [1.43, -3.46, 0.28], [-0.08, 0.12, -1.7]]}, {"site": "O4", "mean": -2.72, "tensor": [[-1.81, -0.03, 0.14], [0.05, -1.63, 0.04], [0.28, 0.18, -4.71]]}, {"site": "O5", "mean": -2.7, "tensor": [[-1.81, 0.03, 0.17], [0.09, -1.66, 0.04], [0.39, 0.05, -4.63]]}, {"site": "O6", "mean": -2.72, "tensor": [[-3.08, 1.52, -0.16], [1.44, -3.34, 0.23], [-0.09, 0.16, -1.75]]}], "infrared_active_frequencies_cm-1": [103, 105, 115, 122, 137, 139, 148, 153, 156, 168, 168, 174, 175, 182, 184, 200, 209, 212, 244, 260, 261, 285, 288, 289, 304, 305, 312, 314, 323, 327, 327, 338, 339, 361, 366, 373, 377, 379, 430, 435, 440, 444, 447, 469, 503, 535, 542, 549, 553, 557, 565, 603, 605, 609, 750, 794, 814], "permittivity_that_each_adds": [0.24, 0.01, 0.08, 0.09, 0.12, 0.13, 0.13, 0.01, 1.68, 0.11, 0.63, 0.95, 0.08, 0.51, 0.99, 0.01, 0.49, 0.11, 0.01, 0.05, 0.13, 0.16, 0.3, 0.11, 0.0, 1.67, 2.4, 0.59, 0.39, 0.74, 1.73, 0.01, 0.01, 0.1, 0.0, 0.28, 0.49, 0.57, 0.0, 0.02, 0.02, 0.01, 0.03, 0.01, 0.01, 0.0, 0.0, 0.78, 0.0, 0.74, 0.63, 0.0, 0.02, 0.01, 0.0, 0.0, 0.0], "other_optical_frequencies_cm-1": [], "highest_polar_longitudinal_frequency_cm-1": 815}, "structure": {"cell": {"a": 5.507, "b": 5.541, "c": 9.541, "beta": 125.2}, "sites": [["Sr", "2a", 0, 0.2304, 0], ["Ca", "2a", 0.4867, 0.2882, 0.4982], ["Cr", "2a", 0.2462, 0.2488, 0.7494], ["Nb", "2a", 0.7468, 0.2478, 0.2501], ["O", "2a", 0.0707, 0.0372, 0.2872], ["O", "2a", 0.4427, 0.4747, 0.2212], ["O", "2a", 0.4969, 0.0365, 0.7115], ["O", "2a", 0.55, 0.2669, -0.0001], ["O", "2a", 0.9211, 0.2405, 0.4994], ["O", "2a", 1.0024, 0.4755, 0.7801]], "relaxed_in": "r²SCAN+U (U = 1 eV on Cr)", "starting_structure": "a calculated one from the Materials Project"}, "ground_state": {"method": "r²SCAN+U", "program": "dft", "energy_above_hull_meV_per_atom": 13, "magnetic_order": "antiferromagnetic"}, "notes_on_the_results": {"notes": ["Of the 18.4 that the ions add to the mean permittivity, 2.40 comes from the vibration at 312 cm⁻¹ (kinetic energy 47% O and 41% Nb), 1.73 from that at 327 cm⁻¹ (63% O, 20% Nb and 15% Cr) and 1.68 from that at 156 cm⁻¹ (52% Ca, 31% O and 11% Cr). The lowest vibration that adds 0.1 or more is at 103 cm⁻¹ (62% Sr and 28% O), and adds 0.24. The polar vibrations' mean frequency, weighted by what each adds and taken over inverse squares, is 230 cm⁻¹.", "The lowest optical vibration's kinetic energy is 62% Sr and 28% O, and the highest one's 100% O.", "For comparison, the crystal was relaxed again and calculated wholly in PBEsol, with a U of 2.8 eV on Cr. Its volume there is 1.4% smaller. Its gap on the k-mesh is then 2.41 eV. That gives a mean electronic permittivity of 5.70 and a static one of 23.8, with the lowest vibration at 100 cm⁻¹. That relaxation, and any run in PBEsol with phonons or Berry phases, count in this record's times, but not in its values."]}, "run_times": {"this_property": ["r²SCAN+U finite-difference Γ-point phonons with their ground state (40 atoms, 32 k-points, spin-polarised): 89 min on 16 vCPUs (Intel Xeon).", "r²SCAN+U single point with Berry-phase polarisation, 61 runs (40 atoms, 48 k-points, spin-polarised): 36 s to 2.4 min each on 16 vCPUs, summing to 73 min.", "HSE06 single point (40 atoms, 12 k-points, spin-polarised): 2.2 min on 16 vCPUs (Intel Xeon).", "HSE06 DFPT permittivity and Born charges with their ground state (40 atoms, 12 k-points, further k-points of its own for the field's response, spin-polarised): 11 min on 32 vCPUs (AMD EPYC).", "PBEsol+U single point, 2 runs (40 atoms, spin-polarised): 39 s (16 k-points) and 2.9 min (100 k-points) on 4 vCPUs (Intel Xeon 6975P-C).", "PBEsol+U relaxation (40 atoms, 16 k-points, spin-polarised, 5 steps): 70 s on 4 vCPUs (AMD EPYC 9R45).", "PBEsol+U single point with band energies, 2 runs (40 atoms, 100 k-points, spin-polarised): 2.5 min (bands at 5 k-points) and 23 min (bands at 44 k-points) on 4 vCPUs (AMD EPYC).", "PBEsol+U single point with band energies (40 atoms, 100 k-points, bands at 11 k-points, spin-polarised): 5 s on one H100 GPU.", "PBEsol+U DFPT Γ-point phonons, permittivity and Born charges with their ground state (40 atoms, 32 k-points, further k-points of its own for the field's response, spin-polarised): 7.3 min on 16 vCPUs (AMD EPYC).", "Together these used 53 vCPU-hours and 5 s of an H100."]}}